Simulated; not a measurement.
{"formula": "Sc2NpO6", "space_group": "P4_2/mnm", "property": "relaxed structure and formation energy", "method": {"name": "r²SCAN", "program": "dft", "known_error": "On compounds of Pa to Cm in our tests, with or without rVV10, it missed over 50 measured formation enthalpies by 0.07 to 0.08 eV per atom and 147 volumes by 2.2% on average."}, "notes": ["A learned potential took the relaxation's first steps, and DFT finished it. No distortion of lower symmetry was looked for, except any that an order of spins or orbitals brings, so the crystal may be unstable against one.", "The values with spin–orbit coupling rest on a further run, with no atom moved and the spins started along c. All the others leave it out. With Pa to Cm we haven't tested the coupling's effect on the formation energy against measurement, and it can differ much between functionals and between programs.", "The hull is built from a list of measured and predicted phases of these elements, in the same method. Most of those were relaxed by a learned potential and then loosely by DFT, which in a few left the potential's cell as it was.", "In our tests the cohesive energies of 22 transition metals missed by 0.4 eV per atom on average, and a compound carries its elements' errors in proportion.", "In our tests the cohesive energies of Th to Cm missed by up to 1 eV per atom.", "A label such as O1 counts that element's sites, in the structure's order.", "The formation energy is relative to hcp Sc (ferromagnetic in r²SCAN, unlike the real metal; the moments lower that metal by about 40 meV per Sc atom), α-Np and O₂ molecules.", "Our list of phases has no other structure of this formula, so none was compared.", "A partly filled 5f shell has several states in r²SCAN, and a calculation can end in one that is up to 0.1 eV per atom above the lowest, with another gap and another ranking of the magnetic orders.", "The moments on neptunium are the spins alone, without the orbital moment, which opposes the spin and is usually as large or larger. The real moments on neptunium, and their order, may be quite different, or they may vanish.", "Neptunium has no stable isotope, so this crystal is radioactive.", "Its gap is called direct or indirect in the zone of the magnetic cell, which is twice as large as the crystal's primitive cell and folds its bands. r²SCAN puts the filled 5f levels of neptunium too high and the empty ones too low, so the real gap may be much wider than r²SCAN's, as it was by 1.5 to 2 eV in our tests of three dioxides.", "With spin–orbit coupling a gap in r²SCAN is usually too narrow, so it needn't be nearer the real one than the gap without.", "r²SCAN can choose the wrong magnetic order, or give one to a crystal that really has none."], "caution": "Some of these results are doubtful; see the notes after them.", "values": {"formation_energy_eV_per_atom": -3.502, "energy_above_hull_meV_per_atom": 0, "cohesive_energy_eV_per_atom": 6.78, "band_gap_eV": 2.08, "gap_is_direct": false, "least_direct_gap_eV": 2.1, "density_g_per_cm3": 6.12, "volume_Å3_per_atom": 12.75, "magnetic_order": "antiferromagnetic", "kind_of_order_is_decided_in_this_method": true, "net_moment_μB_per_formula_unit": 0.0, "formation_energy_with_spin_orbit_eV_per_atom": -3.537, "band_gap_with_spin_orbit_eV": 1.77, "dimensions_of_bonding": 3, "is_polar": false, "nearest_neighbours_Å": {"Np–O": 2.06, "Sc–O": 2.1}, "neighbours": {"Sc": "6 O (2 at 2.10, 2 at 2.12 and 2 at 2.13 Å) [ScO₆ octahedron, angles 76 to 102°]", "Np": "6 O (4 at 2.06 and 2 at 2.08 Å) [NpO₆ octahedron, angles 79 to 101°]", "O1": "1 Np at 2.08 Å and 2 Sc at 2.10 Å", "O2": "1 Np at 2.06 Å and 2 Sc at 2.12 and 2.13 Å"}, "shortest_distances_of_other_pairs_Å": {"Sc–Sc": 3.21, "Sc–Np": 3.27}, "lowest_mixture_of_other_formulas": [{"formula": "Sc6NpO12", "space_group": "R-3", "share_of_atoms": 0.704, "formation_energy_eV_per_atom": -3.69, "structure_is_from": "Alexandria"}, {"formula": "NpO3", "space_group": "I4/mcm", "share_of_atoms": 0.296, "formation_energy_eV_per_atom": -2.971, "structure_is_by_analogy": true}], "energy_above_that_mixture_meV_per_atom": -25}, "structure": {"cell": {"a": 4.852, "c": 9.748}, "sites": [["Sc", "4e", 0, 0, 0.3352], ["Np", "2a", 0, 0, 0], ["O", "4f", 0.3034, 0.3034, 0], ["O", "8j", 0.3092, 0.3092, 0.337]], "relaxed_in": "r²SCAN", "before_relaxation": {"source": "a calculated one from the Alexandria database", "space_group": "P4_2/mnm", "cell": {"a": 4.899, "c": 9.797}, "sites": [["Sc", "4e", 0, 0, 0.3355], ["Np", "2a", 0, 0, 0], ["O", "4f", 0.3032, 0.3032, 0], ["O", "8j", 0.3095, 0.3095, 0.3372]]}}, "notes_on_the_results": {"notes": ["Through its 6 O, Sc shares edges with 1 Sc and 1 Np, and corners with 4 Sc (Sc–O–Sc 127°) and 4 Np. Through its 6 O, Np shares edges with 2 Sc, and corners with 8 Sc.", "The relaxed crystal is itself among the listed phases, one from Alexandria.", "Its band edges weren't searched for again with spin–orbit coupling, so its gap with that may be too wide."]}, "run_times": {"relaxation_and_ground_state": ["The learned potential PET-OMat, first guess at the structure, which DFT may not use (18 atoms): 7 s on 4 vCPUs (Intel Xeon).", "r²SCAN single point, 9 runs: from 8 s (18 atoms, 75 k-points, light settings) to 1.8 min (36 atoms, 32 k-points, spin-polarised, light settings) on 4 vCPUs, summing to 6.3 min.", "r²SCAN single point, 2 runs (spin-polarised): 25 s (36 atoms, 32 k-points, light settings) and 32 s (18 atoms, 75 k-points) on 16 vCPUs (AMD EPYC).", "r²SCAN single point, 5 runs (spin-polarised): from 5 s (18 atoms, 75 k-points, light settings) to 10 s (36 atoms, 32 k-points, light settings) on one H100 GPU, summing to 39 s.", "r²SCAN relaxation (18 atoms, 75 k-points, spin-polarised, 7 steps): 1.8 min on 4 vCPUs (Intel Xeon 6975P-C).", "r²SCAN single point with band energies (36 atoms, 96 k-points, bands at 58 k-points, spin-polarised): 2.5 min on 16 vCPUs (Intel Xeon 6975P-C).", "r²SCAN single point with band energies, 3 runs (36 atoms, spin-polarised): from 3.8 min (12 k-points, bands at 13 k-points) to 8.9 min (96 k-points, bands at 31 k-points) on 4 vCPUs (Intel Xeon), summing to 18 min.", "r²SCAN+SOC single point with band energies (36 atoms, 12 k-points, bands at 13 k-points): 14 s on one H100 GPU.", "Together these used 2.7 vCPU-hours and 53 s of an H100."]}}